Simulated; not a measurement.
{"formula": "Mg3Bi2", "space_group": "P-3m1", "property": "the elastic constants, and the bulk, shear and Young's moduli", "method": {"name": "small strains, starting from the crystal as relaxed in AM05", "program": "VASP 6.6.1", "run_in": "AM05", "as_run": ["VASP strained the relaxed crystal, in AM05."], "in_general": "The cell is strained slightly along each independent direction, its atoms are relaxed, and the elastic constants are read from the stresses, in the ground state's own method and magnetic order. The moduli are Hill's means for a dense polycrystal at 0 K. They say how a perfect crystal gives at first, and nothing of when it yields or breaks. Our DFT code, VASP or ABINIT gives the forces and stresses, and our own scripts fit the constants to them. Outside our DFT code they also relax the atoms, and they correct VASP's stress for its cutoff."}, "notes": ["VASP strained the relaxed crystal, in AM05."], "structure": {"cell": {"a": 4.666, "c": 7.351}, "sites": [["Mg", "1a", 0, 0, 0], ["Mg", "2d", "1/3", "2/3", 0.3725], ["Bi", "2d", "1/3", "2/3", 0.7821]], "relaxed_in": "AM05", "starting_structure": "a calculated one from the Materials Project"}, "values": {"bulk_modulus_in_GPa": 39, "shear_modulus_in_GPa": 16, "Young's_modulus_in_GPa": 43}, "notes_on_the_results": {"notes": ["Elastic constants in GPa (atoms relaxed under strains of about 2%, x along a and y in the plane of a and b): C₁₁ = 63.1, C₁₂ = 34.1, C₁₃ = 22.3, C₃₃ = 68.9, C₄₄ = 15.5, C₁₄ = −2.9.", "A polycrystal, by Hill's mean: bulk modulus 39.1 GPa, shear modulus 16.3 GPa, Young's modulus 42.8 GPa, Poisson's ratio 0.32."]}, "run_times": {"this_calculation": ["The learned potential PET-OMat, finite-difference Hessian to precondition DFT's relaxation, 4 runs (5 atoms): 9 to 10 s each on 4 vCPUs (AMD EPYC), summing to 39 s.", "VASP, AM05 relaxation in a fixed cell for the elastic constants, 4 runs (5 atoms, 2,025 k-points, 3 steps): 7.8 to 11 min each on 16 vCPUs (AMD EPYC), summing to 37 min.", "Together these used 9.8 vCPU-hours."]}}